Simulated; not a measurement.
{"formula": "TlFe2S2", "space_group": "Cmcm", "property": "surface energy and band edges", "of": {"face": "(0 1 1)", "termination": "S, with S at 0.08 Å and Tl2Fe4 at 0.78 Å beneath it as cut"}, "method": {"name": "r²SCAN on a slab, with HSE06 for the band edges that are marked so", "program": "dft", "known_error": "Magnets with a gap are untested, and on ten faces of other crystals ionisation energies were on average 0.8 eV too low in r²SCAN and 0.4 eV off in HSE06, and up to 1.7 and 1.1 too low."}, "notes": ["The slab was started in the crystal's magnetic order, and no other was tried at the face.", "The band edges given are the crystal's own.", "The surface stress is rough: in our test on one face of a metal, it went from 0.8 to 1.9 N/m with the mesh and the thickness.", "The moments are sizes, for each element's outermost atoms, however deep those lie. Each is within a sphere whose radius is about 0.4 of its atom's shortest bond, so a change in that bond at the face changes the value by that alone.", "The cut breaks 10.1 Fe–S (2.34 to 2.38 Å) and 10.1 Tl–S (3.24 to 3.48 Å) bonds per nm², besides 5.1 Fe–Fe (2.66 Å) and 5.1 Tl–Tl (3.78 Å) contacts, for the two new faces together.", "The slab's atoms weren't shaken in DFT, so any distortion that orders the orbitals at the face may have been missed. In our tests with a U on six faces whose ions have a choice of orbitals, shaking lowered two surface energies, by 12 and 23%.", "The slab is bare and stoichiometric. A learned potential (PET-OMat) chose its cut and starting positions, from which r²SCAN relaxed it, with its middle held. A reconstruction may have been missed.", "The remaining notes are on the crystal's structure and ground state.", "In square sheets of Fe in tetrahedra, r²SCAN gives moments that are too large, and often a gap. Real crystals with such sheets are mostly metals, with smaller moments or, as in FeSe and LiFeAs, no magnetic order.", "r²SCAN can choose the wrong magnetic order, or give one to a crystal that really has none.", "r²SCAN puts the magnetic metals Cr, Fe and Co too low in energy beside many of their compounds, so this crystal's energy above the hull may be too high."], "caution": "Some of these results are doubtful; see the notes after them.", "values": {"surface_energy_J_per_m2": 0.74, "ionisation_energy_eV": 4.06, "electron_affinity_eV": 3.8, "ionisation_energy_hse06_eV": 4.41, "electron_affinity_hse06_eV": 3.13, "work_function_eV": 4.12, "gap_at_face_eV": 0.0, "tensile_surface_stress_averaged_over_directions_N_per_m": 0.3, "outer_atoms_move_out_from_slab_middle_A": {"S": 0.3}, "moment_within_spheres_of_topmost_atoms_μB": {"Fe": {"least": 2.69, "greatest": 3.08}}, "their_moment_within_spheres_in_the_crystal_μB": {"Fe": 2.94}}, "structure": {"cell": {"a": 5.352, "b": 13.773, "c": 5.327}, "sites": [["Tl", "4c", 0, 0.2444, 0.25], ["Fe", "8e", 0.2325, 0, 0], ["S", "4c", 0, 0.5935, 0.25], ["S", "4c", 0, 0.8894, 0.25]], "relaxed_in": "r²SCAN", "starting_structure": "a calculated one from the Materials Project", "slab": {"atoms": 160, "thickness_A": 19.9, "surface_cell": {"a": 10.7, "b": 15.71, "gamma": 70.0}}}, "ground_state": {"method": "r²SCAN", "program": "dft", "energy_above_hull_meV_per_atom": 19, "magnetic_order": "antiferromagnetic", "kind_of_order_is_decided_in_this_method": false}, "notes_on_the_results": {"notes": ["Relaxing moves Tl atoms by up to 2.9 Å, so the values are of a face that has rearranged, and may no longer end as it was cut.", "The slab has next to no gap. That may be because its faces have states of their own, but also because its d or f electrons have filled other orbitals than in the crystal, so all its values are doubtful.", "HSE06 was run on a mesh that is coarse for a slab with no gap, so its band edges are less sure.", "The values leave out spin–orbit coupling, which takes the crystal's gap from 0.26 to 0.21 eV, and can move both band edges.", "The remaining notes are on the crystal's structure and ground state.", "The crystal's relaxation began in space group I4/mmm with 5 atoms in the primitive cell, and didn't keep that symmetry.", "The magnetic order is undecided, since the states that were compared may fill their orbitals differently.", "Against the structure on which the magnetic orders were first compared, the lowest one's relaxation strains the crystal by up to 2.0% and shifts atoms by up to 0.16 Å."]}, "run_times": {"this_property": ["The learned potential PET-OMat, first guess at the structure, which DFT may not use (20 atoms): 7 s on 4 vCPUs (Intel Xeon).", "The learned potential PET-OMat, screening and relaxations of candidate slabs, 6 runs: from 16 s (at most 96 atoms) to 8.7 min (at most 96 atoms, 10 faces) on 16 vCPUs (AMD EPYC), summing to 23 min.", "r²SCAN relaxation in a fixed cell, 12 runs (spin-polarised, cell with vacuum): from 4.9 min (60 atoms, 21 k-points, 5 steps) to 21 min (80 atoms, 12 k-points, 9 steps) on 16 vCPUs (Intel Xeon), summing to 2.3 h.", "r²SCAN relaxation in a fixed cell, 2 runs (12 k-points, spin-polarised, cell with vacuum, 7 steps): 12 min (160 atoms) and 22 min (120 atoms) on 32 vCPUs (Intel Xeon).", "r²SCAN single point, 20 runs (spin-polarised): from 21 s (20 atoms, 108 k-points) to 15 min (80 atoms, 30 k-points, cell with vacuum) on 16 vCPUs (Intel Xeon), summing to 2.0 h.", "r²SCAN single point, 3 runs (spin-polarised, cell with vacuum): from 17 min (160 atoms, 24 k-points) to 41 min (120 atoms, 30 k-points) on 32 vCPUs (Intel Xeon), summing to 78 min.", "r²SCAN single point with band energies, 3 runs (spin-polarised): from 9 s (20 atoms, 60 k-points, bands at 1 k-point) to 36 min (100 atoms, 44 k-points, bands at 18 k-points, cell with vacuum) on 16 vCPUs (Intel Xeon), summing to 64 min.", "r²SCAN single point with band energies (20 atoms, 24 k-points, bands at 1 k-point, spin-polarised): 27 s on 4 vCPUs (Intel Xeon).", "r²SCAN single point with band energies, 2 runs (bands at 14 k-points, spin-polarised, cell with vacuum): 22 min (160 atoms, 24 k-points) and 27 min (120 atoms, 30 k-points) on 32 vCPUs (Intel Xeon).", "HSE06 single point with band energies (20 atoms, 24 k-points, bands at 7 k-points, spin-polarised): 1.9 min on 16 vCPUs (Intel Xeon).", "HSE06 single point, 5 runs (spin-polarised, cell with vacuum): from 13 min (80 atoms, 4 k-points) to 42 min (100 atoms, 4 k-points) on 32 vCPUs, summing to 1.9 h.", "Together these used 239 vCPU-hours.", "These runs were for 5 cuts of its faces together."]}}